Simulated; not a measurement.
{"formula": "Li2Ni3RhO8", "space_group": "C2/m", "property": "band gap", "method": {"name": "HSE06, without phonons or spin–orbit coupling", "program": "dft", "known_error": "In our tests on 44 magnetic insulators of 3d metals, HSE06 missed the measured gap, mostly an edge of absorption, by 0.7 eV on average, and was usually too wide."}, "notes": ["Whether the gap is direct is judged in the zone of the magnetic cell, which is twice as large as the crystal's primitive cell and folds its bands.", "An atomic sphere holds only a third to three quarters of a 4d or 5d ion's spin.", "The remaining notes are on the crystal's structure and ground state.", "r²SCAN+U can choose the wrong magnetic order, or give one to a crystal that really has none.", "With a U, an order of the d orbitals can distort a crystal far more than it really does."], "caution": "Some of these results are doubtful; see the notes after them.", "structure": {"cell": {"a": 10.064, "b": 5.642, "c": 5.915, "beta": 125.48}, "sites": [["Li", "4i", 0.3798, 0, 0.6195], ["Ni", "2a", 0, 0, 0], ["Ni", "4e", 0.25, 0.25, 0], ["Rh", "2c", 0, 0, 0.5], ["O", "4i", 0.2391, 0, 0.2021], ["O", "4i", 0.246, 0, 0.785], ["O", "8j", 0.0225, 0.2353, 0.7637]], "relaxed_in": "r²SCAN+U (U = 2.4 eV on Ni)", "starting_structure": "a calculated one, made by putting other elements into a structure from the Materials Project or the Crystallography Open Database and relaxing it with the learned potential PET-OMat"}, "values": {"band_gap_eV": 1.19, "gap_type": "indirect, but nearly direct", "least_direct_gap_eV": 1.2, "sizes_of_the_largest_moments_within_atomic_spheres_μB": {"Ni": 1.61, "Rh": 0.52}}, "ground_state": {"method": "r²SCAN+U", "program": "dft", "energy_above_hull_meV_per_atom": 16, "band_gap_eV": 0.2, "magnetic_order": "antiferromagnetic"}, "notes_on_the_results": {"notes": ["HSE06 can hold up moments and open a false gap in a compound of a 4d or 5d metal that is really a metal, as many ruthenates and molybdates are.", "The remaining notes are on the crystal's structure and ground state.", "The crystal's relaxation began in space group R-3m with 14 atoms in the primitive cell, and didn't keep that symmetry.", "Against the structure on which the magnetic orders were first compared, the lowest one's relaxation strains the crystal by up to 2.0% and shifts atoms by up to 0.11 Å.", "The ground state leaves out spin–orbit coupling, which is strong on Rh, and can change or remove the moments, and with them the order and any gap."]}, "run_times": {"this_property": ["HSE06 single point with band energies, 2 runs (28 atoms, 24 k-points, bands at 5 k-points, spin-polarised): 44 s to 1.8 min each on 16 vCPUs."]}}